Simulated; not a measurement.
{"series": "A film of a tetragonal (P4mm) perovskite-type crystal (001), 9 cation planes thick, ending in AO, at the polar bulk's lattice, between Pt(001) electrodes", "what_changes": "the film", "about": "These values are gathered from the members' own records, and the series may have further members that aren't given here. A pair of members is compared in the methods that have both. The methods disagree on it if two put it in opposite orders, each by more than any stated margin, and it's otherwise too close to tell if one is within that margin. Signs are counted likewise. A percentage is null where the mean size is within the margin. Agreement between methods doesn't show that they're right.", "quantities": [{"quantity": "the electron barrier at the top electrode, with the polarisation pointing towards it, with HSE06's band edges, in eV", "methods_and_checks": ["Each is a shorted, periodic stack at 0 K, relaxed in r²SCAN+rVV10 in VASP from one domain, with interfaces that the learned potential PET-MAD proposed. The other methods are single points on that structure. The electrodes are strained onto the film, by amounts and in cells that can differ between members. An alloy is one ordered arrangement. A stack with an electrode of pure Fe, Co or Ni has collinear spin, and any other has no spin, even if it's magnetic. A barrier is the distance from the Fermi level to the film's band edge, extrapolated to its outermost cations along the straight line of the electrostatic potential at its middle's atoms, whose slope is the field. In a polar (001) fluorite that line is fitted with a tail from each face, which falls to 31% a plane, so its field is the one that the middle would have without the faces' distortions. The values with HSE06's edges are r²SCAN+rVV10's, moved by HSE06's shift of the edge in the film's bulk, so for one bulk their changes are r²SCAN+rVV10's own. These ideal interfaces miss our marks against measured ones, which are rough, oxidised and full of defects. Our 52 barriers with HSE06's edges are a mean of 0.6 eV (28%) off, counting three that we couldn't calculate as wholly wrong, and their changes between electrodes 0.47 eV (94%), with 71% of signs right. In GaN the Fermi level always came out too near the valence band, by up to 1.2 eV. In our own tests, HSE06 in the whole stack differed from its edges alone by a mean of 0.15 eV, and by up to 0.7 (25%). An electrode twice as thick moved two stacks' barriers by up to 0.07 eV (3%), and Quantum ESPRESSO matched VASP's PBEsol barriers to a mean of 0.01 eV (under 1%). Faces of nearly the same energy can have very different barriers, and the search can miss a lower one. Between HfO₂, Hf₀.₅Zr₀.₅O₂ and ZrO₂ on one electrode, beyond the usual shift between those films, 30% of the barriers differed by over 0.25 eV (14% of their mean), and the worst by 2.5 eV, which can reverse the change on switching. So such a difference may come from the face that was found, and not from the film or electrode."], "members": [{"member": "BaTiO₃", "note": "Its cell has 16 Å², with an electrode strained by up to 1%. It has doubts on its thinness.", "HSE06's edges on r²SCAN+rVV10's line-up": 1.26}, {"member": "PbTiO₃", "note": "Its cell has 15 Å², with an electrode strained by up to 1%. It has doubts on its thinness.", "HSE06's edges on r²SCAN+rVV10's line-up": 1.51}]}, {"quantity": "the electron barrier at the top electrode, with the polarisation pointing towards it, in eV", "methods_and_checks": ["Each is a shorted, periodic stack at 0 K, relaxed in r²SCAN+rVV10 in VASP from one domain, with interfaces that the learned potential PET-MAD proposed. The other methods are single points on that structure. The electrodes are strained onto the film, by amounts and in cells that can differ between members. An alloy is one ordered arrangement. A stack with an electrode of pure Fe, Co or Ni has collinear spin, and any other has no spin, even if it's magnetic. A barrier is the distance from the Fermi level to the film's band edge, extrapolated to its outermost cations along the straight line of the electrostatic potential at its middle's atoms, whose slope is the field. In a polar (001) fluorite that line is fitted with a tail from each face, which falls to 31% a plane, so its field is the one that the middle would have without the faces' distortions. These ideal interfaces miss our marks against measured ones, which are rough, oxidised and full of defects. Our 52 barriers with HSE06's edges are a mean of 0.6 eV (28%) off, counting three that we couldn't calculate as wholly wrong, and their changes between electrodes 0.47 eV (94%), with 71% of signs right. In GaN the Fermi level always came out too near the valence band, by up to 1.2 eV. In our own tests, HSE06 in the whole stack differed from its edges alone by a mean of 0.15 eV, and by up to 0.7 (25%). An electrode twice as thick moved two stacks' barriers by up to 0.07 eV (3%), and Quantum ESPRESSO matched VASP's PBEsol barriers to a mean of 0.01 eV (under 1%). Faces of nearly the same energy can have very different barriers, and the search can miss a lower one. Between HfO₂, Hf₀.₅Zr₀.₅O₂ and ZrO₂ on one electrode, beyond the usual shift between those films, 30% of the barriers differed by over 0.25 eV (14% of their mean), and the worst by 2.5 eV, which can reverse the change on switching. So such a difference may come from the face that was found, and not from the film or electrode."], "members": [{"member": "BaTiO₃", "note": "Its cell has 16 Å², with an electrode strained by up to 1%. It has doubts on its thinness.", "r²SCAN+rVV10": 0.87, "PBEsol": 0.7, "LDA": 0.61, "RPBE": 0.73, "TASK": 1.07}, {"member": "PbTiO₃", "note": "Its cell has 15 Å², with an electrode strained by up to 1%. It has doubts on its thinness.", "r²SCAN+rVV10": 0.99, "PBEsol": 0.8, "LDA": 0.73, "RPBE": 0.82, "TASK": 1.19}], "agreement": {"margin": 0.05, "all methods": {"on_each_member's_sign": {"agree": 2, "disagree": 0}, "on_each_pair's_order": {"agree": 1, "disagree": 0}}, "PBEsol against r²SCAN+rVV10": {"on_each_member's_sign": {"agree": 2, "disagree": 0}, "on_each_pair's_order": {"agree": 1, "disagree": 0}, "mean_difference": -0.18, "mean_absolute_difference_as_percent_of_the_mean_size": 19.4, "mean_absolute_difference_in_changes_between_members_as_percent_of_their_mean_size": 16.7}, "LDA against r²SCAN+rVV10": {"on_each_member's_sign": {"agree": 2, "disagree": 0}, "on_each_pair's_order": {"agree": 1, "disagree": 0}, "mean_difference": -0.26, "mean_absolute_difference_as_percent_of_the_mean_size": 28.0, "mean_absolute_difference_in_changes_between_members_as_percent_of_their_mean_size": 0.0}, "RPBE against r²SCAN+rVV10": {"on_each_member's_sign": {"agree": 2, "disagree": 0}, "on_each_pair's_order": {"agree": 1, "disagree": 0}, "mean_difference": -0.155, "mean_absolute_difference_as_percent_of_the_mean_size": 16.7, "mean_absolute_difference_in_changes_between_members_as_percent_of_their_mean_size": 25.0}, "TASK against r²SCAN+rVV10": {"on_each_member's_sign": {"agree": 2, "disagree": 0}, "on_each_pair's_order": {"agree": 1, "disagree": 0}, "mean_difference": 0.2, "mean_absolute_difference_as_percent_of_the_mean_size": 21.5, "mean_absolute_difference_in_changes_between_members_as_percent_of_their_mean_size": 0.0}}}, {"quantity": "the electron barrier at the top electrode, with the polarisation pointing away from it, with HSE06's band edges, in eV", "methods_and_checks": ["Each is a shorted, periodic stack at 0 K, relaxed in r²SCAN+rVV10 in VASP from one domain, with interfaces that the learned potential PET-MAD proposed. The other methods are single points on that structure. The electrodes are strained onto the film, by amounts and in cells that can differ between members. An alloy is one ordered arrangement. A stack with an electrode of pure Fe, Co or Ni has collinear spin, and any other has no spin, even if it's magnetic. A barrier is the distance from the Fermi level to the film's band edge, extrapolated to its outermost cations along the straight line of the electrostatic potential at its middle's atoms, whose slope is the field. In a polar (001) fluorite that line is fitted with a tail from each face, which falls to 31% a plane, so its field is the one that the middle would have without the faces' distortions. The values with HSE06's edges are r²SCAN+rVV10's, moved by HSE06's shift of the edge in the film's bulk, so for one bulk their changes are r²SCAN+rVV10's own. These ideal interfaces miss our marks against measured ones, which are rough, oxidised and full of defects. Our 52 barriers with HSE06's edges are a mean of 0.6 eV (28%) off, counting three that we couldn't calculate as wholly wrong, and their changes between electrodes 0.47 eV (94%), with 71% of signs right. In GaN the Fermi level always came out too near the valence band, by up to 1.2 eV. In our own tests, HSE06 in the whole stack differed from its edges alone by a mean of 0.15 eV, and by up to 0.7 (25%). An electrode twice as thick moved two stacks' barriers by up to 0.07 eV (3%), and Quantum ESPRESSO matched VASP's PBEsol barriers to a mean of 0.01 eV (under 1%). Faces of nearly the same energy can have very different barriers, and the search can miss a lower one. Between HfO₂, Hf₀.₅Zr₀.₅O₂ and ZrO₂ on one electrode, beyond the usual shift between those films, 30% of the barriers differed by over 0.25 eV (14% of their mean), and the worst by 2.5 eV, which can reverse the change on switching. So such a difference may come from the face that was found, and not from the film or electrode."], "members": [{"member": "BaTiO₃", "note": "Its cell has 16 Å², with an electrode strained by up to 1%. It has doubts on its thinness.", "HSE06's edges on r²SCAN+rVV10's line-up": 1.0}, {"member": "PbTiO₃", "note": "Its cell has 15 Å², with an electrode strained by up to 1%. It has doubts on its thinness.", "HSE06's edges on r²SCAN+rVV10's line-up": 1.77}]}, {"quantity": "the electron barrier at the top electrode, with the polarisation pointing away from it, in eV", "methods_and_checks": ["Each is a shorted, periodic stack at 0 K, relaxed in r²SCAN+rVV10 in VASP from one domain, with interfaces that the learned potential PET-MAD proposed. The other methods are single points on that structure. The electrodes are strained onto the film, by amounts and in cells that can differ between members. An alloy is one ordered arrangement. A stack with an electrode of pure Fe, Co or Ni has collinear spin, and any other has no spin, even if it's magnetic. A barrier is the distance from the Fermi level to the film's band edge, extrapolated to its outermost cations along the straight line of the electrostatic potential at its middle's atoms, whose slope is the field. In a polar (001) fluorite that line is fitted with a tail from each face, which falls to 31% a plane, so its field is the one that the middle would have without the faces' distortions. These ideal interfaces miss our marks against measured ones, which are rough, oxidised and full of defects. Our 52 barriers with HSE06's edges are a mean of 0.6 eV (28%) off, counting three that we couldn't calculate as wholly wrong, and their changes between electrodes 0.47 eV (94%), with 71% of signs right. In GaN the Fermi level always came out too near the valence band, by up to 1.2 eV. In our own tests, HSE06 in the whole stack differed from its edges alone by a mean of 0.15 eV, and by up to 0.7 (25%). An electrode twice as thick moved two stacks' barriers by up to 0.07 eV (3%), and Quantum ESPRESSO matched VASP's PBEsol barriers to a mean of 0.01 eV (under 1%). Faces of nearly the same energy can have very different barriers, and the search can miss a lower one. Between HfO₂, Hf₀.₅Zr₀.₅O₂ and ZrO₂ on one electrode, beyond the usual shift between those films, 30% of the barriers differed by over 0.25 eV (14% of their mean), and the worst by 2.5 eV, which can reverse the change on switching. So such a difference may come from the face that was found, and not from the film or electrode."], "members": [{"member": "BaTiO₃", "note": "Its cell has 16 Å², with an electrode strained by up to 1%. It has doubts on its thinness.", "r²SCAN+rVV10": 0.61, "PBEsol": 0.47, "LDA": 0.43, "RPBE": 0.51, "TASK": 0.78}, {"member": "PbTiO₃", "note": "Its cell has 15 Å², with an electrode strained by up to 1%. It has doubts on its thinness.", "r²SCAN+rVV10": 1.25, "PBEsol": 1.04, "LDA": 1.0, "RPBE": 1.09, "TASK": 1.54}], "agreement": {"margin": 0.05, "all methods": {"on_each_member's_sign": {"agree": 2, "disagree": 0}, "on_each_pair's_order": {"agree": 1, "disagree": 0}}, "PBEsol against r²SCAN+rVV10": {"on_each_member's_sign": {"agree": 2, "disagree": 0}, "on_each_pair's_order": {"agree": 1, "disagree": 0}, "mean_difference": -0.175, "mean_absolute_difference_as_percent_of_the_mean_size": 18.8, "mean_absolute_difference_in_changes_between_members_as_percent_of_their_mean_size": 10.9}, "LDA against r²SCAN+rVV10": {"on_each_member's_sign": {"agree": 2, "disagree": 0}, "on_each_pair's_order": {"agree": 1, "disagree": 0}, "mean_difference": -0.215, "mean_absolute_difference_as_percent_of_the_mean_size": 23.1, "mean_absolute_difference_in_changes_between_members_as_percent_of_their_mean_size": 10.9}, "RPBE against r²SCAN+rVV10": {"on_each_member's_sign": {"agree": 2, "disagree": 0}, "on_each_pair's_order": {"agree": 1, "disagree": 0}, "mean_difference": -0.13, "mean_absolute_difference_as_percent_of_the_mean_size": 14.0, "mean_absolute_difference_in_changes_between_members_as_percent_of_their_mean_size": 9.4}, "TASK against r²SCAN+rVV10": {"on_each_member's_sign": {"agree": 2, "disagree": 0}, "on_each_pair's_order": {"agree": 1, "disagree": 0}, "mean_difference": 0.23, "mean_absolute_difference_as_percent_of_the_mean_size": 24.7, "mean_absolute_difference_in_changes_between_members_as_percent_of_their_mean_size": 18.8}}}, {"quantity": "the upward polarisation in the film's middle, as a share of the bulk's at the same strain, after relaxing from the upward state", "methods_and_checks": ["Each is a shorted, periodic stack at 0 K, relaxed in r²SCAN+rVV10 in VASP from one domain, with interfaces that the learned potential PET-MAD proposed. The other methods are single points on that structure. The electrodes are strained onto the film, by amounts and in cells that can differ between members. An alloy is one ordered arrangement. A stack with an electrode of pure Fe, Co or Ni has collinear spin, and any other has no spin, even if it's magnetic. The barriers' changes on switching also miss our mark. Eight are a mean of 0.7 eV (130%) from measured ones, which is worse than guessing no change. SrRuO₃'s screening length on BaTiO₃ is 2.1 and 3.4 times two measured ones. An electrode twice as thick moved two stacks' changes by 0.05 eV (14 and 10%). Faces of nearly the same energy can have very different barriers, and the search can miss a lower one. Between HfO₂, Hf₀.₅Zr₀.₅O₂ and ZrO₂ on one electrode, beyond the usual shift between those films, 30% of the barriers differed by over 0.25 eV (14% of their mean), and the worst by 2.5 eV, which can reverse the change on switching. So such a difference may come from the face that was found, and not from the film or electrode."], "members": [{"member": "BaTiO₃", "note": "Its cell has 16 Å², with an electrode strained by up to 1%. It has doubts on its thinness.", "r²SCAN+rVV10": 1.2}, {"member": "PbTiO₃", "note": "Its cell has 15 Å², with an electrode strained by up to 1%. It has doubts on its thinness.", "r²SCAN+rVV10": 0.93}]}, {"quantity": "the top electrode's electron barrier with the polarisation pointing away from it, less that with it pointing towards it, in eV", "methods_and_checks": ["Each is a shorted, periodic stack at 0 K, relaxed in r²SCAN+rVV10 in VASP from one domain, with interfaces that the learned potential PET-MAD proposed. The other methods are single points on that structure. The electrodes are strained onto the film, by amounts and in cells that can differ between members. An alloy is one ordered arrangement. A stack with an electrode of pure Fe, Co or Ni has collinear spin, and any other has no spin, even if it's magnetic. A barrier is the distance from the Fermi level to the film's band edge, extrapolated to its outermost cations along the straight line of the electrostatic potential at its middle's atoms, whose slope is the field. In a polar (001) fluorite that line is fitted with a tail from each face, which falls to 31% a plane, so its field is the one that the middle would have without the faces' distortions. A cubic electrode on a perovskite starts from one registry in both polarities, and otherwise each polarity has its own lowest interfaces. A change in their bonding can outweigh the imperfect screening, and reverse the sign. The barriers' changes on switching also miss our mark. Eight are a mean of 0.7 eV (130%) from measured ones, which is worse than guessing no change. SrRuO₃'s screening length on BaTiO₃ is 2.1 and 3.4 times two measured ones. An electrode twice as thick moved two stacks' changes by 0.05 eV (14 and 10%). Faces of nearly the same energy can have very different barriers, and the search can miss a lower one. Between HfO₂, Hf₀.₅Zr₀.₅O₂ and ZrO₂ on one electrode, beyond the usual shift between those films, 30% of the barriers differed by over 0.25 eV (14% of their mean), and the worst by 2.5 eV, which can reverse the change on switching. So such a difference may come from the face that was found, and not from the film or electrode."]}, {"quantity": "the top electrode's effective screening length, in Å", "methods_and_checks": ["Each is a shorted, periodic stack at 0 K, relaxed in r²SCAN+rVV10 in VASP from one domain, with interfaces that the learned potential PET-MAD proposed. The other methods are single points on that structure. The electrodes are strained onto the film, by amounts and in cells that can differ between members. An alloy is one ordered arrangement. A stack with an electrode of pure Fe, Co or Ni has collinear spin, and any other has no spin, even if it's magnetic. A barrier is the distance from the Fermi level to the film's band edge, extrapolated to its outermost cations along the straight line of the electrostatic potential at its middle's atoms, whose slope is the field. In a polar (001) fluorite that line is fitted with a tail from each face, which falls to 31% a plane, so its field is the one that the middle would have without the faces' distortions. The effective screening length is ε₀ times the barrier's change on switching, over the displacement field's. A cubic electrode on a perovskite starts from one registry in both polarities, and otherwise each polarity has its own lowest interfaces. A change in their bonding can outweigh the imperfect screening, and reverse the sign. The barriers' changes on switching also miss our mark. Eight are a mean of 0.7 eV (130%) from measured ones, which is worse than guessing no change. SrRuO₃'s screening length on BaTiO₃ is 2.1 and 3.4 times two measured ones. An electrode twice as thick moved two stacks' changes by 0.05 eV (14 and 10%). Faces of nearly the same energy can have very different barriers, and the search can miss a lower one. Between HfO₂, Hf₀.₅Zr₀.₅O₂ and ZrO₂ on one electrode, beyond the usual shift between those films, 30% of the barriers differed by over 0.25 eV (14% of their mean), and the worst by 2.5 eV, which can reverse the change on switching. So such a difference may come from the face that was found, and not from the film or electrode."]}, {"quantity": "the field along the polarisation, in MV/cm", "methods_and_checks": ["Each is a shorted, periodic stack at 0 K, relaxed in r²SCAN+rVV10 in VASP from one domain, with interfaces that the learned potential PET-MAD proposed. The other methods are single points on that structure. The electrodes are strained onto the film, by amounts and in cells that can differ between members. An alloy is one ordered arrangement. A stack with an electrode of pure Fe, Co or Ni has collinear spin, and any other has no spin, even if it's magnetic. A barrier is the distance from the Fermi level to the film's band edge, extrapolated to its outermost cations along the straight line of the electrostatic potential at its middle's atoms, whose slope is the field. In a polar (001) fluorite that line is fitted with a tail from each face, which falls to 31% a plane, so its field is the one that the middle would have without the faces' distortions. A cubic electrode on a perovskite starts from one registry in both polarities, and otherwise each polarity has its own lowest interfaces. A change in their bonding can outweigh the imperfect screening, and reverse the sign. The barriers' changes on switching also miss our mark. Eight are a mean of 0.7 eV (130%) from measured ones, which is worse than guessing no change. SrRuO₃'s screening length on BaTiO₃ is 2.1 and 3.4 times two measured ones. An electrode twice as thick moved two stacks' changes by 0.05 eV (14 and 10%). Faces of nearly the same energy can have very different barriers, and the search can miss a lower one. Between HfO₂, Hf₀.₅Zr₀.₅O₂ and ZrO₂ on one electrode, beyond the usual shift between those films, 30% of the barriers differed by over 0.25 eV (14% of their mean), and the worst by 2.5 eV, which can reverse the change on switching. So such a difference may come from the face that was found, and not from the film or electrode."]}]}